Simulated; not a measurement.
{"material": "amorphous As₂₇Ge₁₉Te₄₀Se₁₄", "nominal_atomic_percent": {"As": 27.0, "Ge": 19.0, "Se": 14.0, "Te": 40.0}, "how_its_cells_were_made": "A learned potential (a NEP) cooled 6 melts of about 100 atoms (starting temperature 1200 K) at 0.7 K/ps, under 0.3 GPa, and another, PET-MAD, annealed them. VASP, in r²SCAN+rVV10 without spin, then relaxed each glass's atoms and volume at 0 K. The melts were cooled under a load, which was chosen to bring six trial glasses near their measured densities. So fast a quench leaves more disorder than a real glass has, and the composition may really crystallise or unmix.", "cell": "Number 4 of 6. One cell's values scatter about the glass's.", "atoms_in_the_cell": {"As": 28, "Ge": 19, "Se": 14, "Te": 41}, "structure": {"method": "A learned potential's quench, last relaxed in r²SCAN+rVV10 by our DFT code.", "cubic_cell_side_angstrom": 14.747, "positions_angstrom": {"As": [[4.08, 1.29, 4.47], [12.72, 12.43, 0.16], [11.44, 1.45, 5.63], [11.72, 13.2, 2.36], [0.34, 0.7, 13.74], [5.85, 11.87, 11.03], [7.62, 0.21, 11.48], [10.59, 3.9, 2.59], [4.23, 3.3, 10.28], [9.95, 3.7, 8.37], [4.26, 13.7, 5.24], [3.41, 6.74, 6.82], [6.88, 5.71, 13.72], [0.61, 8.25, 0.54], [13.82, 6.46, 1.38], [7.5, 2.28, 4.61], [14.69, 13.76, 0.71], [2.26, 13.8, 6.67], [1.22, 4.43, 8.05], [5.35, 8.8, 9.28], [10.3, 11.15, 2.28], [5.3, 5.95, 2.76], [6.97, 10.69, 9.06], [0.77, 5.47, 10.26], [12.34, 2.61, 14.2], [12.97, 0.94, 12.47], [0.44, 4.73, 0.36], [13.53, 4.58, 13.24]], "Ge": [[7.8, 9.53, 14.63], [13.74, 5.97, 3.77], [7.32, 5.36, 7.01], [8.42, 6.21, 0.89], [3.83, 12.45, 3.14], [9.83, 1.81, 3.78], [1.86, 12.18, 0.36], [1.61, 10.69, 11.36], [11.64, 8.67, 0.23], [2.19, 9.92, 7.45], [9.7, 1.39, 7.44], [2.6, 7.11, 4.48], [14.71, 12.19, 8.86], [8.9, 4.73, 12.13], [9.07, 7.73, 9.65], [5.15, 8.46, 6.86], [12.73, 9.76, 10.57], [5.66, 10.76, 2.84], [11.99, 13.58, 8.15]], "Se": [[12.14, 9.6, 2.38], [4.13, 10.39, 5.97], [7.86, 12.68, 12.3], [14.7, 12.33, 11.83], [8.73, 9.92, 10.51], [10.05, 14.49, 9.17], [0.09, 3.91, 4.19], [8.14, 4.72, 2.68], [8.09, 8.34, 1.88], [1.68, 6.61, 13.94], [0.36, 9.04, 10.21], [13.99, 14.59, 8.85], [12.35, 11.21, 8.37], [13.6, 8.83, 13.65]], "Te": [[10.71, 6.53, 11.32], [6.42, 11.63, 0.44], [1.81, 14.22, 11.95], [0.41, 3.26, 11.59], [0.15, 7.89, 5.1], [11.26, 5.58, 4.51], [6.24, 8.12, 13.07], [6.08, 1.08, 2.76], [13.57, 3.77, 7.37], [0.69, 11.79, 6.11], [6.73, 6.53, 9.5], [11.45, 13.66, 13.0], [3.82, 13.9, 0.9], [9.8, 0.1, 1.75], [3.7, 2.12, 12.64], [10.26, 7.84, 7.34], [9.66, 10.53, 4.73], [7.32, 7.67, 5.69], [13.43, 2.84, 2.17], [2.31, 2.16, 8.93], [3.14, 11.67, 9.45], [1.89, 0.94, 3.1], [9.71, 2.9, 13.9], [4.8, 4.57, 6.63], [4.79, 4.93, 0.42], [2.87, 10.21, 13.54], [0.82, 1.02, 5.68], [2.82, 4.84, 3.18], [1.61, 11.11, 2.76], [10.92, 6.13, 0.2], [7.23, 11.71, 4.78], [5.6, 14.23, 9.93], [12.13, 3.03, 9.67], [12.57, 7.52, 8.94], [8.05, 3.24, 10.1], [6.36, 1.75, 13.33], [10.11, 10.17, 13.55], [7.39, 0.57, 6.58], [11.72, 13.63, 5.56], [3.33, 5.74, 10.72], [4.04, 8.39, 2.52]]}}, "density": {"method": "The volume that VASP's r²SCAN+rVV10 gave after the learned potential's quench.", "known_error": "It was about 4% under the measured density in 32 chalcogenide glasses and films.", "g_per_cm3": 5.08}, "thermal_conductivity": {"method": "Calculated by the harmonic theory of Allen and Feldman, in r²SCAN+rVV10 without spin, by our plane-wave PAW DFT code. That relaxed the cell's atoms again at its volume, to 0.003 eV/Å, and found its force constants by perturbation theory, at 300 eV and Γ. They were interpolated to 4×4×4 wavevectors. The long-ranged forces of the Born charges are left out in this cell, where the filled and empty levels at that k-point, which may be a defect's, lie within 0.5 eV, and the levels there are smeared by 0.05 eV. A mode's diffusivity sums its couplings to the others by the heat flux, and we gave that sum's delta function a Gaussian's standard deviation of 0.34 meV, which is four spacings of the lower half of the modes. The modes have Bose–Einstein statistics, and the structure is frozen at every temperature. Anharmonicity, the long free paths of sound waves, any electrons' heat and a film's interfaces are left out.", "known_error": "It usually reads low, and it failed its check on changes. For about 35 chalcogenide glasses and films at room temperature, it gave a median of about 0.75 of the measured value, and 0.6 to 1.15 for eight in ten. Most bulk selenides read about 0.7, as did Ge₂Sb₂Te₅, the best-measured film, while one laboratory's films and two Te-rich glasses mostly read high. It followed the changes among bulk Ge–Ga–Se glasses, but among like tellurides it did worse than assuming none. Other temperatures are unchecked, and many such glasses soften or crystallise below 600 K.", "at_300_k_w_per_m_k": 0.125, "along_x_y_and_z_at_300_k_w_per_m_k": [0.138, 0.119, 0.117], "by_temperature_w_per_m_k": {"100 K": 0.116, "150 K": 0.121, "200 K": 0.123, "250 K": 0.124, "300 K": 0.125, "400 K": 0.125, "500 K": 0.126, "600 K": 0.126}}, "run_times": ["r²SCAN+rVV10 relaxation, perturbation theory and Allen–Feldman sums in our DFT code (102 atoms): 2,769 s on 16 vCPUs (AMD EPYC)."]}